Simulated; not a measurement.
{"material": "amorphous In₂O₃", "defect": "Pt in place of In", "method": "These results are calculated by density functional theory, in the hybrid HSE06 unless a key names another functional. The film is modelled by 6 periodic cells, with no surface, which were chosen from 8 for a low energy and a wide gap. First the learned potential PET-MAD-S 1.6 quenched them from the melt at about 60 K/ps, with springs to keep hot anions from pairing. r²SCAN then aged each by keeping whichever of over 100 local disturbances lowered it, and r²SCAN+rVV10 relaxed it to zero stress. Plain r²SCAN then relaxed its atoms once more. Each site is a random In atom of a cell. The film only relaxes about the defect, and isn't melted or annealed with it, so an impurity that was there during growth may be bonded otherwise. Our plane-wave PAW DFT code relaxed each charge at fixed volume and spin, first in r²SCAN (500 eV) from distorted starts and from the neighbouring charges' structures, and then in HSE06 (450 eV) from the best of those, at the k-point (¼, ¼, ¼), with Γ too for the band edges. Spin–orbit coupling and zero-point motion are left out. Charged cells have Kumagai and Oba's correction, and vertical levels that of Gake et al., both in our own code, with the film's dielectric constants from perturbation theory in r²SCAN, at Γ in one to three of its cells.", "known_error": "In our tests, mostly on vacancies, H and main-group guests in oxides and nitrides, a site's thermodynamic level in HSE06 moved by 0.05 eV in VASP at the same structures (root mean square), by 0.2 in a cell four times as large, and by 0.2 with 60% more starts, which moved a mean of six sites by 0.1. Most hardly moved, and a few by 1 eV or more. Those starts moved HSE06's vertical levels by 0.4 eV, and formation energies in both HSE06 and r²SCAN by 0.2, apart from two sites in Si₃N₄. Where we compared them, HSE06's gaps of such cells lay from about 1.5 eV under measured ones (SiO₂ and AlN) to about 1 over (Nb₂O₅), so whether a level near an edge is in a real film's gap isn't settled.", "check_against_measurements": "In HSE06, eleven vertical levels in amorphous oxides were 0.9 eV from measured absorption, photoemission and detrapping energies (root mean square), which misses our bar of 0.6, though an absorption also has the attraction that these leave out. The error in a change was 1.2 eV, against 2.1 for predicting none. HSE06's thermodynamic levels in two silicate glasses failed against redox potentials in melts: under 80% of pairs were in order, and changes were worse than predicting none. A melt compensates each charge and these cells don't, and the errors follow the defect's charge, by about 1 eV for each unit.", "definitions": "A level is the Fermi level at which two relaxed charges are equal in energy, whatever barrier lies between them. A vertical level keeps the atoms of its first charge, and has no attraction between electron and hole. Each method's edges are its own highest filled and lowest empty levels of the same cell with nothing added. They can be tail states, and they and the film's own traps can lie on the miscoordinated atoms that a fast quench leaves. U is the level at which a charge gains an electron less that at which it loses one. It is given only at sites where every carrier is on or beside the defect, and the spin on the Pt changes in both steps with no bond between anions made or broken, so its mean needn't be the difference of the mean levels. A carrier counts as spread if under about half of it lies in a sphere of 15 atoms' volume. So small a cell can't hold a shallow, hydrogen-like state. A state with no unpaired electron is spin-restricted. Each method has its own state of each charge, which is the lowest that it found, except that one with a spread carrier has to be 0.7 eV lower to count, and one with a carrier trapped elsewhere 0.5 eV. Charges that weren't tried can be lower, as the film itself can trap further carriers. A bond is any contact within 0.45 Å of the covalent radii's sum that no third atom bridges at over 80°. Formation energies have the Fermi level at the method's own valence edge, and exchange atoms with fcc Pt and tetragonal In. They leave out what the glass itself gained, where undoing the defect shows a gain. If the Pt held all the change, its formal valence would be the charge plus 3. An atom's spin or share is that in its Voronoi cell.", "charges_tried": ["+1", "0", "−1", "−2", "−3"], "site": "1 of 6", "place_angstrom": [7.23, 7.51, 5.22], "bonds_of_the_In_that_was_there_in_r2scan": "O at 2.08, O at 2.12, O at 2.14, O at 2.17, O at 2.30, O at 2.36 Å", "the_host_cells_atoms_by_number_of_bonds_in_r2scan": {"In": {"5": 13, "6": 28, "7": 1}, "O": {"3": 12, "4": 51}}, "structure_before_relaxing_made_from_the_r2scan_host": {"lattice_angstrom": [[11.032, 0.12, -0.12], [0.121, 11.403, -0.137], [-0.122, -0.139, 10.785]], "positions_angstrom": {"In1": [1.84, 6.7, 9.29], "In2": [9.65, 4.87, 6.31], "In3": [7.88, 2.33, 7.94], "In4": [6.54, 10.0, 7.52], "In5": [6.27, 4.1, 5.9], "In6": [9.14, 10.82, 5.7], "In7": [10.49, 5.0, 2.98], "In8": [1.48, 9.78, 8.03], "In9": [4.71, 3.44, 9.56], "In10": [9.07, 2.32, 4.21], "In11": [7.63, 8.54, 10.56], "In12": [1.3, 7.07, 5.53], "In13": [3.9, 9.38, 10.35], "In14": [7.4, 5.58, 8.67], "In15": [5.98, 8.79, 2.44], "In16": [9.4, 11.39, 9.0], "In17": [10.43, 6.89, 0.0], "In18": [6.09, 0.4, -0.04], "In19": [8.51, 10.86, 2.52], "In20": [4.2, 5.75, 4.13], "In21": [5.63, 0.68, 4.68], "In22": [3.38, 11.33, 2.55], "In23": [8.11, 2.72, 0.98], "In24": [0.84, 10.87, 4.02], "In25": [10.73, 3.53, 9.24], "In26": [0.56, 1.65, 6.93], "In27": [2.47, 4.25, 6.71], "In28": [9.64, 7.98, 3.02], "In29": [0.61, 9.61, 0.47], "In30": [5.18, 3.11, 2.17], "In31": [4.46, 6.92, 7.6], "In32": [0.08, 1.75, 1.26], "In33": [7.37, 5.61, 2.56], "In34": [3.83, 9.44, 5.34], "In35": [2.07, 2.82, 3.87], "In36": [2.38, 7.63, 2.38], "In37": [2.73, 0.99, 10.05], "In38": [3.84, 1.33, 7.13], "In39": [9.63, 8.28, 7.76], "In40": [2.28, 4.39, 0.65], "In41": [5.04, 6.34, 0.45], "O42": [11.32, 8.32, 9.04], "O43": [1.25, 2.34, 10.48], "O44": [8.19, 3.18, 5.94], "O45": [7.68, 1.35, 9.94], "O46": [2.03, 0.44, 7.96], "O47": [2.35, 4.81, 4.66], "O48": [10.49, 6.82, 6.45], "O49": [4.59, 5.3, 6.25], "O50": [3.22, 8.25, 8.75], "O51": [1.77, 9.74, 2.3], "O52": [2.76, 11.08, 4.61], "O53": [3.21, 3.07, 8.21], "O54": [5.43, 2.2, 6.05], "O55": [7.74, 0.29, 7.35], "O56": [4.25, 8.27, 1.21], "O57": [9.4, 1.28, 2.34], "O58": [3.17, 7.62, 4.33], "O59": [4.07, -0.02, 0.77], "O60": [2.27, 2.23, 5.83], "O61": [5.77, 9.8, 9.49], "O62": [5.76, 6.7, 9.25], "O63": [0.51, 6.91, 3.53], "O64": [2.31, 6.27, 7.27], "O65": [6.32, 3.76, 8.32], "O66": [4.71, 1.2, 9.24], "O67": [3.56, 5.47, -0.8], "O68": [9.75, 8.83, 0.98], "O69": [7.11, 10.25, 1.09], "O70": [8.75, 7.01, 9.4], "O71": [9.45, 6.16, 1.63], "O72": [8.15, 9.0, 6.35], "O73": [1.39, 7.55, 0.58], "O74": [6.29, 4.51, 0.84], "O75": [9.89, 3.36, 0.29], "O76": [3.86, 2.96, 0.55], "O77": [7.71, 0.51, 4.41], "O78": [5.44, 8.33, 6.4], "O79": [8.49, 3.82, 2.78], "O80": [10.48, 10.32, 7.35], "O81": [6.51, 1.6, 1.68], "O82": [0.45, 3.77, 7.38], "O83": [7.8, 9.0, 3.48], "O84": [1.85, 9.01, 6.16], "O85": [5.81, 4.33, 3.77], "O86": [10.61, 3.81, 4.65], "O87": [10.48, 0.92, 5.24], "O88": [7.49, 5.86, 6.55], "O89": [0.61, 5.17, 10.15], "O90": [10.02, 1.73, 8.23], "O91": [4.06, 1.83, 3.42], "O92": [5.01, 10.98, 6.34], "O93": [8.71, 6.36, 4.12], "O94": [8.34, 9.6, 8.96], "O95": [6.86, 7.3, 1.11], "O96": [2.03, 10.34, 10.03], "O97": [5.9, 6.99, 3.65], "O98": [10.11, 9.96, 3.85], "O99": [1.35, 1.07, 2.79], "O100": [1.04, 3.75, 2.24], "O101": [5.05, 10.3, 3.54], "O102": [3.52, 5.69, 2.01], "O103": [8.98, 4.29, 8.34], "O104": [10.66, 11.5, -0.05], "Pt105": [7.23, 7.51, 5.22]}}, "gap_in_hse06_ev": 2.2, "gap_in_r2scan_ev": 1.18, "levels": [{"charges": "+1/0", "above_valence_edge_in_hse06_ev": 3.06, "below_conduction_edge_in_hse06_ev": -0.86, "above_valence_edge_in_r2scan_ev": 2.46, "notes_on_hse06": ["Here it lies above the conduction edge, so charge 0 is at best metastable."]}, {"charges": "0/−1", "above_valence_edge_in_hse06_ev": 2.38, "below_conduction_edge_in_hse06_ev": -0.18, "above_valence_edge_in_r2scan_ev": 1.64, "notes_on_hse06": ["Here it lies above the conduction edge, so charge −1 is at best metastable."]}, {"charges": "−1/−2", "above_valence_edge_in_hse06_ev": null, "below_conduction_edge_in_hse06_ev": null, "notes_on_hse06": ["Here there is no value, as a carrier is spread over the cell at charge −2."]}, {"charges": "−2/−3", "above_valence_edge_in_hse06_ev": null, "below_conduction_edge_in_hse06_ev": null, "notes_on_hse06": ["Here there is no value, as a carrier is spread over the cell at charge −2 and −3."]}, {"charges": "+1/−1", "above_valence_edge_in_hse06_ev": 2.72, "below_conduction_edge_in_hse06_ev": -0.52, "above_valence_edge_in_r2scan_ev": 2.05, "notes_on_hse06": ["Here it lies above the conduction edge, so charge −1 is at best metastable."]}], "vertical_levels": [{"from_charge": "0", "to_charge": "+1", "above_valence_edge_in_hse06_ev": 0.81, "below_conduction_edge_in_hse06_ev": 1.39}, {"from_charge": "−1", "to_charge": "0", "above_valence_edge_in_hse06_ev": 0.95, "below_conduction_edge_in_hse06_ev": 1.25}], "u_by_charge_in_hse06_ev": {"0": -0.68}, "states_in_hse06": [{"charge": "+1", "unpaired_electrons": 0, "carriers": "on or beside the defect", "lowest_of_the_charges_tried_at_fermi_levels": "throughout the gap", "formation_energy_in_r2scan_ev": 1.76, "correction_included_in_hse06_ev": 0.15, "bonds_of_the_added_Pt": "O at 1.95, O at 2.00, O at 2.01, O at 2.02, O at 2.02, O at 2.12 Å", "unpaired_electrons_tried_in_either_method": [0, 2, 4], "starts": {"HSE06": 1, "r²SCAN": 15}, "largest_force_ev_per_angstrom": 0.033, "relaxed_positions_of_atoms_that_moved_over_0.15_angstrom": {"In2": [9.48, 4.95, 6.36], "In3": [7.85, 2.29, 7.79], "In5": [6.1, 4.18, 5.94], "In7": [11.32, 5.24, 3.36], "In10": [8.92, 2.45, 4.17], "In11": [7.7, 8.37, 10.62], "In12": [1.25, 7.1, 5.78], "In14": [7.34, 5.4, 8.93], "In17": [10.42, 6.63, 0.25], "In18": [6.09, 0.37, -0.21], "In19": [8.46, 11.28, 2.22], "In20": [4.04, 5.79, 4.17], "In21": [5.67, 0.54, 4.75], "In22": [3.4, 11.11, 2.47], "In23": [8.0, 2.93, 0.62], "In24": [0.72, 11.04, 3.8], "In28": [9.62, 8.1, 3.15], "In29": [0.5, 9.54, 0.37], "In30": [5.43, 2.86, 2.26], "In33": [7.74, 5.65, 2.8], "In35": [2.65, 2.63, 3.73], "In36": [2.43, 7.77, 2.36], "In40": [2.44, 4.37, 0.68], "O44": [8.02, 3.24, 5.88], "O45": [7.66, 1.35, 9.75], "O47": [1.96, 5.27, 4.86], "O48": [10.49, 6.78, 6.66], "O49": [4.4, 5.31, 6.31], "O51": [1.69, 9.78, 2.16], "O52": [2.62, 10.98, 4.51], "O55": [7.74, 0.19, 7.23], "O57": [9.52, 1.55, 2.41], "O58": [3.52, 7.77, 4.12], "O60": [2.3, 2.36, 5.73], "O62": [5.86, 6.84, 9.36], "O63": [0.57, 7.28, 3.69], "O64": [2.29, 6.25, 7.47], "O65": [6.26, 3.72, 8.09], "O68": [9.72, 8.57, 1.04], "O69": [7.19, 10.06, 1.15], "O70": [8.8, 6.84, 9.6], "O71": [9.73, 5.94, 2.06], "O72": [8.18, 8.85, 6.35], "O74": [6.56, 4.46, -0.01], "O76": [4.08, 3.04, 0.66], "O78": [5.57, 8.22, 6.39], "O79": [7.45, 3.62, 2.69], "O81": [6.77, 1.4, 1.46], "O83": [7.51, 8.66, 3.82], "O84": [2.03, 8.91, 6.28], "O85": [4.42, 3.84, 3.79], "O86": [10.15, 4.09, 4.54], "O88": [7.41, 5.95, 6.75], "O91": [4.35, 1.37, 3.29], "O93": [8.76, 6.59, 4.46], "O95": [6.86, 7.09, 1.41], "O97": [6.25, 5.97, 4.32], "O98": [9.91, 10.14, 3.61], "O99": [1.5, 1.1, 2.65], "O100": [1.38, 3.76, 2.38], "O102": [3.52, 5.88, 1.97], "O104": [10.44, 11.44, 0.08], "Pt105": [7.23, 7.4, 5.36]}}, {"charge": "0", "unpaired_electrons": 1, "carriers": "on or beside the defect", "formation_energy_in_r2scan_ev": 4.22, "bonds_of_the_added_Pt": "O at 1.98, O at 2.01, O at 2.02, O at 2.08, O at 2.24 Å", "atoms_with_most_spin": [{"atom": "Pt105", "spin": 0.62}, {"atom": "O88", "spin": 0.21, "from_the_added_atom_angstrom": 2.2, "bonds": "In at 2.13, Pt at 2.24, In at 2.26, In at 2.29 Å"}], "unpaired_electrons_tried_in_either_method": [1, 3], "starts": {"HSE06": 2, "r²SCAN": 16}, "largest_force_ev_per_angstrom": 0.04, "relaxed_positions_of_atoms_that_moved_over_0.15_angstrom": {"In7": [11.24, 5.2, 3.24], "In8": [1.43, 9.91, 8.08], "In11": [7.83, 8.44, 10.69], "In12": [1.27, 7.34, 5.69], "In17": [10.44, 6.67, 0.22], "In18": [6.07, 0.39, -0.2], "In19": [8.12, 11.26, 2.31], "In23": [7.96, 2.95, 0.65], "In24": [0.71, 11.03, 3.83], "In28": [9.7, 8.15, 3.14], "In30": [5.36, 3.04, 2.16], "In33": [7.59, 5.66, 2.76], "In35": [2.35, 2.68, 3.78], "O47": [2.27, 4.73, 4.54], "O50": [3.3, 8.08, 8.91], "O52": [2.66, 11.01, 4.48], "O57": [9.63, 1.14, 2.52], "O61": [5.6, 9.96, 9.28], "O63": [0.63, 7.1, 3.68], "O68": [9.84, 8.65, 1.01], "O69": [7.0, 10.16, 0.91], "O70": [8.84, 6.91, 9.54], "O71": [9.7, 6.02, 2.01], "O74": [6.25, 4.31, 0.45], "O79": [7.99, 3.65, 2.66], "O81": [6.68, 1.47, 1.55], "O83": [7.96, 9.38, 3.26], "O84": [2.13, 9.03, 6.42], "O85": [5.63, 4.31, 3.77], "O86": [10.3, 4.05, 4.59], "O91": [4.22, 1.7, 3.37], "O93": [8.55, 6.8, 4.27], "O95": [6.96, 7.14, 1.2], "O98": [10.44, 9.72, 4.32], "O99": [1.46, 1.08, 2.65], "O100": [1.19, 3.69, 2.24], "Pt105": [7.06, 7.64, 5.27]}}, {"charge": "−1", "unpaired_electrons": 0, "carriers": "on or beside the defect", "formation_energy_in_r2scan_ev": 5.86, "correction_included_in_hse06_ev": 0.08, "bonds_of_the_added_Pt": "O at 1.97, O at 2.01, O at 2.04, O at 2.09, In at 2.79 Å", "other_minima": [{"uncorrected_energy_over_this_in_hse06_ev": 0.71, "unpaired_electrons": 2, "carriers": "some away from the defect"}], "unpaired_electrons_tried_in_either_method": [0, 2], "starts": {"HSE06": 3, "r²SCAN": 24}, "largest_force_ev_per_angstrom": 0.021, "relaxed_positions_of_atoms_that_moved_over_0.15_angstrom": {"In2": [9.58, 5.01, 6.47], "In3": [7.82, 2.34, 7.77], "In5": [6.0, 4.1, 5.83], "In6": [9.12, 10.8, 5.52], "In7": [11.36, 5.21, 3.37], "In10": [8.95, 2.48, 4.18], "In11": [7.83, 8.39, 10.71], "In12": [1.41, 7.21, 5.62], "In14": [7.4, 5.47, 8.94], "In15": [6.33, 8.74, 2.77], "In16": [9.33, 11.29, 8.86], "In17": [10.49, 6.6, 0.36], "In18": [6.06, 0.36, -0.28], "In19": [8.22, 11.36, 2.14], "In20": [4.06, 5.79, 4.16], "In21": [5.68, 0.55, 4.77], "In22": [3.47, 11.06, 2.46], "In23": [7.97, 2.98, 0.51], "In24": [0.8, 11.12, 3.87], "In28": [9.83, 8.29, 3.21], "In29": [0.53, 9.49, 0.32], "In30": [5.46, 2.9, 2.25], "In33": [7.82, 5.64, 2.82], "In35": [2.7, 2.6, 3.74], "In36": [2.5, 7.78, 2.32], "In39": [9.46, 8.1, 7.63], "In40": [2.46, 4.36, 0.7], "O44": [7.99, 3.38, 5.89], "O45": [7.64, 1.35, 9.71], "O47": [2.01, 5.22, 4.85], "O48": [10.64, 6.87, 6.39], "O49": [4.42, 5.33, 6.33], "O50": [3.23, 8.12, 8.95], "O51": [1.73, 9.78, 2.13], "O56": [4.42, 8.39, 1.29], "O57": [9.65, 1.29, 2.54], "O58": [3.35, 7.73, 4.25], "O60": [2.28, 2.35, 5.73], "O61": [5.54, 9.99, 9.2], "O62": [5.84, 6.84, 9.38], "O63": [0.68, 7.19, 3.53], "O64": [2.29, 6.27, 7.43], "O65": [6.25, 3.86, 8.04], "O68": [9.86, 8.59, 1.07], "O69": [7.04, 10.13, 0.86], "O70": [8.76, 6.73, 9.92], "O71": [9.79, 5.75, 2.06], "O72": [7.96, 9.06, 6.11], "O74": [6.54, 4.47, 0.0], "O76": [4.12, 3.06, 0.68], "O77": [7.68, 0.72, 4.31], "O79": [7.51, 3.6, 2.67], "O80": [10.37, 10.23, 7.29], "O81": [6.76, 1.44, 1.4], "O83": [8.18, 9.61, 3.2], "O84": [2.15, 8.95, 6.39], "O85": [4.5, 3.81, 3.87], "O86": [10.08, 4.18, 4.57], "O87": [10.43, 1.08, 5.19], "O88": [8.12, 6.4, 7.18], "O89": [0.67, 5.03, 10.25], "O91": [4.41, 1.36, 3.25], "O93": [8.58, 6.95, 4.22], "O94": [8.26, 9.41, 8.92], "O95": [6.9, 7.11, 1.52], "O97": [6.23, 5.85, 4.36], "O98": [10.59, 9.8, 4.39], "O99": [1.56, 1.08, 2.64], "O100": [1.48, 3.76, 2.42], "O101": [5.12, 10.16, 3.6], "O102": [3.6, 5.88, 2.01], "O103": [8.92, 4.08, 8.48], "O104": [10.44, 11.37, -0.04], "Pt105": [6.98, 7.55, 5.21]}}, {"charge": "−2", "unpaired_electrons": 1, "carriers": "some spread over the cell", "bonds_of_the_added_Pt": "O at 1.98, O at 2.01, O at 2.04, O at 2.09, In at 2.80 Å", "atoms_with_most_spin": [{"atom": "Pt105", "spin": 0.03}], "unpaired_electrons_tried_in_either_method": [1, 3], "starts": {"HSE06": 3, "r²SCAN": 22}, "largest_force_ev_per_angstrom": 0.033, "relaxed_positions_of_atoms_that_moved_over_0.15_angstrom": {"In2": [9.58, 5.01, 6.47], "In3": [7.82, 2.34, 7.76], "In5": [6.0, 4.11, 5.82], "In6": [9.13, 10.8, 5.52], "In7": [11.36, 5.21, 3.37], "In10": [8.96, 2.48, 4.17], "In11": [7.82, 8.39, 10.7], "In12": [1.4, 7.22, 5.62], "In14": [7.4, 5.47, 8.94], "In15": [6.33, 8.75, 2.76], "In16": [9.32, 11.3, 8.86], "In17": [10.49, 6.6, 0.36], "In18": [6.07, 0.36, -0.28], "In19": [8.24, 11.36, 2.14], "In20": [4.06, 5.8, 4.16], "In21": [5.69, 0.55, 4.77], "In22": [3.47, 11.06, 2.46], "In23": [7.96, 3.0, 0.5], "In24": [0.78, 11.14, 3.85], "In28": [9.83, 8.29, 3.2], "In29": [0.53, 9.5, 0.32], "In30": [5.47, 2.91, 2.25], "In33": [7.82, 5.64, 2.81], "In35": [2.7, 2.6, 3.74], "In36": [2.5, 7.79, 2.32], "In39": [9.45, 8.1, 7.64], "In40": [2.47, 4.36, 0.69], "O44": [8.0, 3.39, 5.89], "O45": [7.63, 1.36, 9.7], "O47": [2.01, 5.23, 4.85], "O48": [10.64, 6.87, 6.39], "O49": [4.42, 5.33, 6.33], "O50": [3.22, 8.13, 8.94], "O51": [1.72, 9.78, 2.13], "O56": [4.42, 8.39, 1.29], "O57": [9.7, 1.25, 2.57], "O58": [3.34, 7.74, 4.25], "O60": [2.29, 2.36, 5.73], "O61": [5.53, 9.99, 9.2], "O62": [5.84, 6.86, 9.38], "O63": [0.68, 7.19, 3.53], "O64": [2.29, 6.28, 7.43], "O65": [6.24, 3.87, 8.04], "O68": [9.85, 8.59, 1.07], "O69": [7.03, 10.13, 0.86], "O70": [8.78, 6.74, 9.89], "O71": [9.79, 5.74, 2.05], "O72": [7.97, 9.05, 6.11], "O74": [6.55, 4.49, -0.01], "O76": [4.12, 3.06, 0.68], "O77": [7.69, 0.72, 4.31], "O79": [7.53, 3.59, 2.68], "O80": [10.37, 10.23, 7.29], "O81": [6.78, 1.45, 1.4], "O83": [8.18, 9.62, 3.21], "O84": [2.15, 8.96, 6.39], "O85": [4.5, 3.81, 3.88], "O86": [10.1, 4.18, 4.57], "O87": [10.43, 1.09, 5.2], "O88": [8.11, 6.4, 7.18], "O89": [0.67, 5.04, 10.24], "O91": [4.42, 1.36, 3.26], "O93": [8.58, 6.95, 4.21], "O94": [8.25, 9.41, 8.92], "O95": [6.91, 7.12, 1.51], "O97": [6.23, 5.86, 4.35], "O98": [10.6, 9.8, 4.39], "O99": [1.58, 1.09, 2.62], "O100": [1.48, 3.76, 2.42], "O101": [5.12, 10.16, 3.61], "O102": [3.59, 5.88, 2.01], "O103": [8.92, 4.08, 8.48], "O104": [10.43, 11.37, -0.04], "Pt105": [6.98, 7.55, 5.2]}}, {"charge": "−3", "unpaired_electrons": 0, "carriers": "some spread over the cell", "bonds_of_the_added_Pt": "O at 1.98, O at 2.01, O at 2.04, O at 2.10, In at 2.79 Å", "unpaired_electrons_tried_in_either_method": [0, 2], "starts": {"HSE06": 2, "r²SCAN": 18}, "largest_force_ev_per_angstrom": 0.038, "relaxed_positions_of_atoms_that_moved_over_0.15_angstrom": {"In2": [9.58, 5.01, 6.46], "In3": [7.81, 2.34, 7.75], "In5": [6.0, 4.11, 5.81], "In6": [9.13, 10.79, 5.51], "In7": [11.36, 5.21, 3.36], "In10": [8.97, 2.48, 4.17], "In11": [7.8, 8.38, 10.69], "In12": [1.4, 7.22, 5.61], "In14": [7.4, 5.47, 8.94], "In15": [6.34, 8.75, 2.76], "In16": [9.31, 11.3, 8.85], "In17": [10.49, 6.6, 0.35], "In18": [6.07, 0.36, -0.28], "In19": [8.25, 11.36, 2.12], "In20": [4.06, 5.8, 4.16], "In21": [5.7, 0.55, 4.76], "In22": [3.47, 11.06, 2.46], "In23": [7.96, 3.01, 0.49], "In24": [0.76, 11.15, 3.82], "In28": [9.83, 8.29, 3.2], "In29": [0.52, 9.5, 0.32], "In30": [5.48, 2.9, 2.26], "In32": [0.1, 1.6, 1.21], "In33": [7.82, 5.63, 2.79], "In35": [2.71, 2.6, 3.73], "In36": [2.5, 7.79, 2.32], "In39": [9.45, 8.09, 7.64], "In40": [2.47, 4.36, 0.69], "O44": [8.0, 3.39, 5.88], "O45": [7.63, 1.37, 9.69], "O47": [2.01, 5.23, 4.84], "O48": [10.64, 6.87, 6.4], "O49": [4.42, 5.33, 6.33], "O50": [3.22, 8.13, 8.93], "O51": [1.72, 9.78, 2.12], "O56": [4.42, 8.39, 1.29], "O57": [9.76, 1.2, 2.59], "O58": [3.34, 7.74, 4.25], "O60": [2.29, 2.35, 5.73], "O61": [5.53, 10.0, 9.2], "O62": [5.85, 6.88, 9.38], "O63": [0.68, 7.19, 3.52], "O64": [2.29, 6.28, 7.42], "O65": [6.24, 3.87, 8.03], "O68": [9.84, 8.59, 1.06], "O69": [7.03, 10.13, 0.86], "O70": [8.8, 6.75, 9.86], "O71": [9.79, 5.73, 2.04], "O72": [7.97, 9.05, 6.11], "O74": [6.55, 4.51, -0.02], "O76": [4.13, 3.07, 0.67], "O77": [7.7, 0.72, 4.3], "O79": [7.55, 3.58, 2.68], "O80": [10.37, 10.23, 7.29], "O81": [6.79, 1.44, 1.4], "O83": [8.19, 9.62, 3.21], "O84": [2.15, 8.96, 6.39], "O85": [4.51, 3.81, 3.89], "O86": [10.11, 4.18, 4.57], "O87": [10.43, 1.08, 5.21], "O88": [8.11, 6.39, 7.17], "O89": [0.67, 5.04, 10.23], "O91": [4.43, 1.36, 3.26], "O93": [8.59, 6.94, 4.21], "O94": [8.25, 9.41, 8.91], "O95": [6.92, 7.12, 1.5], "O97": [6.23, 5.86, 4.34], "O98": [10.61, 9.79, 4.39], "O99": [1.61, 1.09, 2.6], "O100": [1.48, 3.75, 2.41], "O101": [5.11, 10.16, 3.61], "O102": [3.59, 5.88, 2.01], "O103": [8.92, 4.08, 8.48], "O104": [10.42, 11.37, -0.05], "Pt105": [6.98, 7.55, 5.19]}}]}